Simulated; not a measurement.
{"formula": "NiSe2", "space_group": "Pa-3", "property": "relaxed structure and formation energy", "method": {"name": "r²SCAN", "program": "dft", "known_error": "On compounds other than oxides and halides in our tests, it missed measured formation enthalpies by 0.06 eV per atom and volumes by 1.6% on average. Its competing phases and elements may have used any of our builds. Put on one zero, their energies agreed within 0.13 meV per atom in nine of ten, but about one magnetic run in fifty ended in another state."}, "notes": ["A learned potential took the relaxation's first steps, and DFT finished it. No distortion of lower symmetry was looked for, except any that an order of spins or orbitals brings, so the crystal may be unstable against one.", "The hull is built from a list of measured and predicted phases of these elements, in the same method. Most of those were relaxed by a learned potential and then loosely by DFT, which in a few left the potential's cell as it was.", "In our tests the cohesive energies of 22 transition metals missed by 0.4 eV per atom on average, and a compound carries its elements' errors in proportion.", "The formation energy is relative to ferromagnetic fcc Ni and trigonal Se.", "Its gap is called direct or indirect in the zone of the magnetic cell, which is twice as large as the crystal's primitive cell and folds its bands.", "r²SCAN's large moments can open a gap in a chalcogenide or pnictide of Fe, Co or Ni that is really a metal, as FeSe is, though a real gap may also be over twice as wide.", "r²SCAN can choose the wrong magnetic order, or give one to a crystal that really has none."], "values": {"formation_energy_eV_per_atom": -0.326, "energy_above_hull_meV_per_atom": 0, "cohesive_energy_eV_per_atom": 3.56, "band_gap_eV": 0.4, "gap_is_direct": false, "least_direct_gap_eV": 0.68, "density_g_per_cm3": 6.55, "volume_Å3_per_atom": 18.31, "magnetic_order": "antiferromagnetic", "kind_of_order_is_decided_in_this_method": true, "net_moment_μB_per_formula_unit": 0.0, "dimensions_of_bonding": 3, "is_polar": false, "nearest_neighbours_Å": {"Se–Se": 2.38, "Ni–Se": 2.52}, "neighbours": {"Ni": "6 Se at 2.52 Å [NiSe₆ octahedron, angles 86 to 94°]", "Se": "1 Se at 2.38 Å and 3 Ni at 2.52 Å"}, "lowest_mixture_of_other_formulas": [{"formula": "Ni5Se8", "space_group": "F-43m", "share_of_atoms": 0.867, "formation_energy_eV_per_atom": -0.335, "structure_is_from": "Alexandria"}, {"formula": "Se", "share_of_atoms": 0.133}], "energy_above_that_mixture_meV_per_atom": -36}, "measured": ["Measured at an unlisted temperature: a = 5.961 Å (Adachi et al., Journal of the Physical Society of Japan 26, 631, 1969; COD 1537617). The relaxed volume is 3.7% larger. In the measured cell, the relaxed fractional coordinates put every atom within 0.07 Å of its measured place. One Se atom's nearest Se in the measured crystal lies at 2.48 Å, and in the relaxed one those two lie 2.38 Å apart. Either the calculation or the measurement may be at fault, since published coordinates are often much less sure than the cell.", "The measured enthalpy of formation is −0.376 ± 0.044 eV per atom, at 298 K, taken here to be of the form with space group Pa-3 (quoted by Achimovičová et al., Nanomaterials, 2022).", "Measurements find no magnetic order, down to 1.6 K, by NMR and magnetic susceptibility (a Pauli paramagnet; Inoue et al., Journal of the Physical Society of Japan, 1980).", "The measured Sommerfeld coefficient is 8.5 ± 1 mJ/K² per mole of formula units, by heat capacity (Inoue et al., Journal of the Physical Society of Japan, 1980).", "A measured enthalpy of formation is usually for about 298 K, and from the elements in their standard states. It includes zero-point motion and the heat that the compound and its elements take up from 0 K, which a calculated formation energy leaves out.", "Measured: density 6.792 g/cm³ (pyrite, powder, X-ray).", "Measured: density 6.72 g/cm³ (pyrite, powder, 298 K, pycnometry).", "Measured: formation enthalpy -115.5 kJ/mol (298.15 K, direct reaction calorimetry).", "Measured: formation enthalpy -108.9 kJ/mol (298 K, quoted from Gmelin's Handbook of Inorganic Chemistry).", "Measured: formation enthalpy -26 kcal/mol (298 K).", "Measured: volume 17.67 Å³/atom (diffraction)."], "structure": {"cell": {"a": 6.034}, "sites": [["Ni", "4a", 0, 0, 0], ["Se", "8c", 0.3861, 0.3861, 0.3861]], "relaxed_in": "r²SCAN", "before_relaxation": {"source": "a measured one from the Crystallography Open Database", "space_group": "Pa-3", "cell": {"a": 5.961}, "sites": [["Ni", "4a", 0, 0, 0], ["Se", "8c", 0.38, 0.38, 0.38]]}}, "notes_on_the_results": {"notes": ["Through its 6 Se, Ni shares corners with 12 Ni (Ni–Se–Ni 115°).", "Another structure of this formula, one from the Materials Project in space group Pnnm, lies 5 meV per atom above the crystal, which counts as a tie, and its volume is about 2% larger.", "The relaxed crystal is itself among the listed phases, one from the Materials Project, and the Materials Project or the COD lists a sample in its space group.", "In its magnetic order, a distortion strains the crystal by up to 0.2% and shifts atoms by up to 0.02 Å, which is averaged out in the structure that is given. Before that averaging, Ni has 6 Se (2 at 2.50, 1 at 2.53 and 3 at 2.54 Å)."]}, "run_times": {"relaxation_and_ground_state": ["r²SCAN single point, 4 runs (12 atoms): from 8 s (250 k-points, light settings) to 16 s (256 k-points, spin-polarised, light settings) on 4 vCPUs, summing to 52 s.", "r²SCAN single point, 11 runs (spin-polarised): from 10 s (12 atoms, 250 k-points, light settings) to 86 s (24 atoms, 216 k-points) on 16 vCPUs, summing to 5.3 min.", "r²SCAN relaxation, 4 runs (spin-polarised): from 11 s to 33 s (both of those: 12 atoms, 250 k-points, 5 steps) on 16 vCPUs, summing to 1.8 min.", "r²SCAN single point with band energies, 3 runs (24 atoms, 216 k-points, spin-polarised): from 2.0 min (bands at 30 k-points) to 4.4 min (bands at 96 k-points) on 16 vCPUs (Intel Xeon), summing to 9.5 min.", "Together these used 4.5 vCPU-hours."]}}